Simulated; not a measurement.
{"formula": "ScZr2", "space_group": "C2/m", "property": "relaxed structure and formation energy", "method": {"name": "r²SCAN", "program": "dft", "known_error": "On alloys and other crystals with few anions or none in our tests, it missed measured formation enthalpies by 0.05 eV per atom and volumes by 1.5% on average. Its competing phases and elements may have used any of our builds. Put on one zero, their energies agreed within 0.13 meV per atom in nine of ten, but about one magnetic run in fifty ended in another state."}, "notes": ["A learned potential took the relaxation's first steps, and DFT finished it. No distortion of lower symmetry was looked for, except any that an order of spins or orbitals brings, so the crystal may be unstable against one.", "The hull is built from a list of measured and predicted phases of these elements, in the same method. Most of those were relaxed by a learned potential and then loosely by DFT, which in a few left the potential's cell as it was.", "In our tests the cohesive energies of 22 transition metals missed by 0.4 eV per atom on average, and a compound carries its elements' errors in proportion.", "The states at the Fermi level are averaged over about 0.1 eV.", "A label such as Zr1 counts that element's sites, in the structure's order.", "The formation energy is relative to hcp Sc (ferromagnetic in r²SCAN, unlike the real metal; the moments lower that metal by about 40 meV per Sc atom) and ω-Zr (lower in r²SCAN than its usual form)."], "values": {"formation_energy_eV_per_atom": 0.003, "energy_above_hull_meV_per_atom": 18, "cohesive_energy_eV_per_atom": 5.13, "band_gap_eV": 0.0, "states_at_fermi_level_per_eV_per_atom": 0.99, "unenhanced_sommerfeld_coefficient_mJ_per_K2_per_mol_of_atoms": 2.33, "density_g_per_cm3": 5.31, "volume_Å3_per_atom": 23.7, "magnetic_order": "none", "dimensions_of_bonding": 3, "is_polar": false, "nearest_neighbours_Å": {"Sc–Zr": 3.14, "Zr–Zr": 3.16}, "neighbours": {"Sc": "9 Zr at 3.14 to 3.29 Å and 3 Sc (1 at 3.16 and 2 at 3.25 Å) [anticuboctahedron]", "Zr1": "5 Sc (1 at 3.14, 2 at 3.23 and 2 at 3.29 Å) and 7 Zr at 3.16 to 3.25 Å [anticuboctahedron]", "Zr2": "8 Zr at 3.18 to 3.25 Å and 4 Sc (2 at 3.19 and 2 at 3.29 Å) [anticuboctahedron]"}, "lowest_mixture_of_other_formulas": [{"formula": "ScZr8", "space_group": "P6/mmm", "share_of_atoms": 0.75, "formation_energy_eV_per_atom": -0.02, "structure_is_by_analogy": true}, {"formula": "Sc", "share_of_atoms": 0.25}], "energy_above_that_mixture_meV_per_atom": 18}, "structure": {"cell": {"a": 11.765, "b": 3.252, "c": 7.634, "beta": 103.11}, "sites": [["Sc", "4i", 0.0289, 0, 0.3077], ["Zr", "4i", 0.3014, 0, 0.358], ["Zr", "4i", 0.3607, 0, 0.9723]], "relaxed_in": "r²SCAN", "before_relaxation": {"source": "a calculated one from the Alexandria database", "space_group": "C2/m", "cell": {"a": 11.771, "b": 3.236, "c": 7.613, "beta": 103.52}, "sites": [["Sc", "4i", 0.0283, 0, 0.3072], ["Zr", "4i", 0.3015, 0, 0.3579], ["Zr", "4i", 0.3609, 0, 0.9718]]}}, "notes_on_the_results": {"notes": ["Another structure of this formula, one from OQMD in space group Cmcm, lies 10 meV per atom below the crystal. That structure has a formation energy of −0.007 eV per atom and 23.7 Å³ per atom, and is listed with 6 atoms in its primitive cell. On its own mesh of k-points, that structure's gap is zero in r²SCAN.", "No lower state came from starting with parallel or opposed spins."]}, "run_times": {"relaxation_and_ground_state": ["The learned potential PET-MAD, first guess at the structure, which DFT may not use (6 atoms): 9 s on 4 vCPUs (Intel Xeon).", "r²SCAN single point, 13 runs (6 atoms): from 10 s (240 k-points, light settings) to 31 s (240 k-points, spin-polarised, light settings) on 4 vCPUs (Intel Xeon), summing to 4.7 min.", "r²SCAN single point, 5 runs: from 13 s to 26 s (both of those: 12 atoms, 120 k-points, spin-polarised, light settings) on 16 vCPUs (Intel Xeon), summing to 1.8 min.", "r²SCAN relaxation (6 atoms, 288 k-points, 4 steps): 9 s on 16 vCPUs (Intel Xeon).", "r²SCAN single point with band energies (6 atoms, 375 k-points, bands at 447 k-points): 12 s on 16 vCPUs (Intel Xeon).", "Together these used 53 vCPU-minutes."]}}